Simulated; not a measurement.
{"formula": "HgP2", "space_group": "Pna2_1", "property": "lattice thermal conductivity", "of": {"temperature_K": 600}, "method": {"name": "the phonons' Boltzmann equation with three-phonon, four-phonon and isotope scattering, and wave-like tunnelling between branches, on forces from r²SCAN", "program": "The DFT code, phono3py 4.13 and FourPhonon 1.3, with our own scripts for the force constants", "known_error": "In our test of r²SCAN near 300 K on 7 crystals with such strongly damped phonons, it was typically a factor of 1.4 from the measured value, and mostly too low."}, "notes": ["The conductivity is a mean over directions, for the perfect lattice as it is at 0 K, whether or not that survives to this temperature.", "The force constants were fitted to the forces in 118 randomly displaced supercells, with Born charges found by perturbation theory with r²SCAN.", "The strongest bonds set the cubic forces' share, which says little of a loosely held atom.", "The carriers' medians are weighted by the heat that each mode carries, and that of the free path needn't be the product of the other two. These medians follow whichever modes still carry the heat, so more scattering can raise them.", "Branches are counted from the lowest at each wavevector.", "The phonons' mesh has 847 wavevectors, and a listed mode's share of the heat is that of all its equivalent wavevectors together. The modes nearest Γ also stand for the longer waves that the mesh misses, so their shares, and those of the lowest frequencies, depend on the mesh. The four-phonon rates are sampled at random, so the lifetime and share of a mode that is scattered mostly that way can be far off.", "Tunnelling between branches is in the conductivity, and is left out of the shares of the heat and of the medians.", "The grains' walls are taken to scatter every phonon. The values by axis within one grain have the bulk crystal's tunnelling.", "Wavevectors q are in the reciprocal axes of the conventional cell.", "The values leave out spin–orbit coupling.", "The remaining notes are on the crystal's structure and ground state.", "The gap in r²SCAN is typically 20 to 30% too narrow, by our tests."], "caution": "Some of these results are doubtful; see the notes after them.", "structure": {"cell": {"a": 9.863, "b": 5.447, "c": 5.154}, "sites": [["Hg", "4a", 0.1582, 0.1092, 0], ["P", "4a", 0.0082, 0.7289, 0.1547], ["P", "4a", 0.1195, 0.437, 0.3492]], "relaxed_in": "r²SCAN", "starting_structure": "a calculated one from the Open Quantum Materials Database"}, "values": {"conductivity_W_per_m_K": 0.87, "conductivity_by_axis_W_per_m_K": {"a": 0.87, "b": 0.61, "c": 1.1}, "isotopically_pure_conductivity_W_per_m_K": 0.87, "conductivity_in_100_nm_grains_W_per_m_K": 0.62, "conductivity_by_axis_within_one_100_nm_grain_W_per_m_K": {"a": 0.55, "b": 0.45, "c": 0.85}, "frequency_below_which_heat_is_carried_in_100_nm_grains_cm-1": {"50%": 32, "90%": 163}, "percent_of_heat_by_the_lowest_three_branches_in_100_nm_grains": 54, "lattice_thermal_diffusivity_mm2_per_s": 0.5, "isochoric_heat_capacity_MJ_per_m3_K": 1.74, "heat_carriers": {"median_free_path_nm": 39, "median_speed_km_per_s": 1.8, "median_lifetime_ps": 17, "percent_of_heat_capacity_that_carries_half_the_heat": 0.26}, "frequency_below_which_heat_is_carried_cm-1": {"50%": 25, "90%": 145}, "percent_of_heat_by_frequency_cm-1": {"0 to 25": 52, "25 to 50": 19, "50 to 75": 10, "75 to 100": 2, "100 to 125": 2, "125 to 150": 6, "150 to 175": 2, "175 to 200": 1, "200 to 225": 1, "over 225": 4}, "percent_of_heat_by_branch": {"1": 26, "2": 22, "3": 20, "4": 1, "5": 1, "6": 1, "7 to 36": 29}, "modes_that_carry_the_most_heat": [{"branch": 3, "at": "q = (0, 0, 1/11)", "equivalent_wavevectors": 2, "frequency_cm-1": 22, "speed_km_per_s": 3.5, "lifetime_ps": 56, "percent_of_heat": 6.3}, {"branch": 1, "at": "q = (1/7, 0, 0)", "equivalent_wavevectors": 2, "frequency_cm-1": 11, "speed_km_per_s": 2.3, "lifetime_ps": 150, "percent_of_heat": 5.4}, {"branch": 3, "at": "q = (1/7, 0, 0)", "equivalent_wavevectors": 2, "frequency_cm-1": 20, "speed_km_per_s": 3.9, "lifetime_ps": 35, "percent_of_heat": 3.8}, {"branch": 2, "at": "q = (1/7, 0, 0)", "equivalent_wavevectors": 2, "frequency_cm-1": 12, "speed_km_per_s": 2.3, "lifetime_ps": 73, "percent_of_heat": 2.8}, {"branch": 3, "at": "q = (1/7, 0, 1/11)", "equivalent_wavevectors": 4, "frequency_cm-1": 29, "speed_km_per_s": 3.2, "lifetime_ps": 19, "percent_of_heat": 2.8}, {"branch": 1, "at": "q = (0, 0, 1/11)", "equivalent_wavevectors": 2, "frequency_cm-1": 13, "speed_km_per_s": 2.1, "lifetime_ps": 60, "percent_of_heat": 2.5}, {"branch": 2, "at": "q = (1/7, 1/11, 0)", "equivalent_wavevectors": 4, "frequency_cm-1": 17, "speed_km_per_s": 2.1, "lifetime_ps": 38, "percent_of_heat": 2.5}, {"branch": 2, "at": "q = (0, 1/11, 0)", "equivalent_wavevectors": 2, "frequency_cm-1": 14, "speed_km_per_s": 2.3, "lifetime_ps": 52, "percent_of_heat": 2.4}], "heat_capacity_weighted_anharmonic_linewidth_percent_of_frequency": 5.1, "cubic_forces_at_classical_thermal_displacements_percent_of_harmonic": 26, "four_phonon_percent_of_heat_carrying_phonons_scattering": 27, "tunnelling_percent_of_conductivity": 11}, "ground_state": {"method": "r²SCAN", "program": "dft", "energy_above_hull_meV_per_atom": 0, "magnetic_order": "none"}, "notes_on_the_results": {"notes": ["The conductivity would be 40% higher without four-phonon scattering, and unchanged in the relaxation-time approximation.", "Our own correction for the longest sound waves, which phono3py's mesh samples poorly, gives 16% of the conductivity.", "Tunnelling isn't calculated again for the mean values without four-phonon scattering, with one isotope of each element and in grains, but is held at 0.10 W/(m K).", "By the fitted force constants, the lowest optical mode at Γ is 41 cm⁻¹, with 94% of its kinetic energy on Hg; and the lowest mode of the waves that double the cell, at q = (1/2, 1/2, 1/2), is 29 cm⁻¹, with 91% of its kinetic energy on Hg. Under 40 cm⁻¹ the fit can be off by tens of cm⁻¹, and can hide a weak instability.", "At 600 K its phonons are strongly damped. Heat then also shifts their frequencies, which is left out, and can change the value by a third or more.", "A separate calculation of its harmonic spectrum, by frozen waves, found no imaginary mode at its own wavevectors."]}, "run_times": {"this_property": ["Drawing of randomly displaced supercells: 2 s on 4 vCPUs (AMD EPYC).", "r²SCAN single point, 120 runs: from 9 s (36 atoms, 12 k-points) to 36 s (48 atoms, 12 k-points) on 16 vCPUs (AMD EPYC), summing to 30 min.", "r²SCAN single point, 2 runs (36 atoms, 8 k-points): 23 to 25 s each on 4 vCPUs (AMD EPYC).", "r²SCAN DFPT permittivity and Born charges with their ground state (12 atoms, 72 k-points, 196-point k-mesh for the density and further k-points of its own for the field's response): 58 s on 16 vCPUs (AMD EPYC).", "phono3py and FourPhonon, phonon Boltzmann transport with three-phonon scattering and randomly sampled four-phonon processes, after a fit of force constants to given forces (12 atoms, 847 three-phonon q-points): 3.9 min on 16 vCPUs (AMD EPYC).", "Together these used 9.4 vCPU-hours."]}}